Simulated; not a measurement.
{"material": "amorphous Pb₁₉Al₁₅La₁₅Te₅₁ oxide", "nominal_atomic_percent": {"Al": 5.64, "La": 5.64, "O": 62.41, "Pb": 7.14, "Te": 19.17}, "how_its_cells_were_made": "The learned potential PET-MAD-S 1.6 cooled 6 melts of about 100 atoms (starting temperature 3100 to 3600 K) at 68 to 79 K/ps, with its pressure corrected to DFT's, to 45% of their starting temperature, and then to 300 K in a few ps. VASP, in r²SCAN+rVV10 without spin, then relaxed each glass's atoms and volume at 0 K. Springs kept the hot anions from pairing. So fast a quench leaves more disorder than a real glass has, and the composition may really crystallise or unmix.", "cell": "Number 5 of 6. One cell's values scatter about the glass's.", "atoms_in_the_cell": {"Al": 5, "La": 5, "O": 63, "Pb": 8, "Te": 20}, "structure": {"method": "A learned potential's quench, last relaxed in r²SCAN+rVV10 by our DFT code.", "cubic_cell_side_angstrom": 11.954, "positions_angstrom": {"Al": [[6.18, 11.04, 4.91], [9.97, 3.2, 10.43], [4.06, 1.76, 11.65], [0.44, 9.37, 10.59], [1.78, 2.7, 1.53]], "La": [[9.12, 4.93, 7.88], [11.72, 7.97, 6.81], [8.45, 10.58, 11.28], [4.0, 5.51, 10.23], [10.11, 11.14, 5.25]], "O": [[10.09, 8.84, 4.63], [2.49, 3.14, 5.65], [9.99, 3.06, 6.66], [1.09, 7.88, 11.19], [4.13, 5.13, 7.79], [9.03, 2.24, 9.24], [10.91, 9.61, 11.58], [6.18, 10.21, 6.44], [4.59, 11.52, 4.09], [11.63, 0.16, 0.75], [10.47, 0.12, 10.35], [8.66, 0.59, 6.5], [9.39, 4.83, 10.25], [10.9, 7.83, 2.05], [3.83, 7.66, 11.91], [1.33, 10.84, 11.04], [0.35, 3.68, 1.14], [6.12, 10.27, 10.28], [8.18, 7.86, 0.51], [3.07, 3.58, 2.36], [7.66, 4.92, 5.86], [6.17, 0.87, 5.54], [2.31, 11.47, 2.49], [7.44, 0.92, 11.8], [4.68, 3.27, 10.97], [7.01, 3.17, 1.42], [6.06, 9.48, 3.67], [3.8, 10.23, 8.9], [8.9, 8.71, 9.75], [11.57, 3.24, 9.68], [7.88, 11.1, 4.05], [5.26, 4.5, 3.55], [9.95, 2.62, 0.11], [0.71, 0.29, 8.81], [6.74, 5.02, 8.38], [1.11, 1.87, 2.95], [0.2, 10.56, 6.4], [3.42, 6.28, 2.5], [9.76, 9.87, 7.3], [8.21, 11.56, 9.05], [11.71, 4.07, 4.79], [6.21, 5.95, 11.37], [0.5, 9.46, 8.83], [9.93, 5.01, 1.67], [4.25, 0.43, 10.51], [7.98, 2.45, 4.24], [9.61, 10.61, 1.8], [4.97, 1.28, 1.19], [9.38, 7.24, 7.38], [11.74, 11.35, 3.45], [11.63, 1.25, 5.24], [3.31, 9.02, 3.24], [2.04, 4.34, 9.18], [2.87, 7.28, 9.09], [6.99, 10.45, 1.35], [6.1, 6.86, 2.08], [11.89, 6.92, 4.62], [2.12, 8.91, 6.85], [1.79, 6.38, 6.59], [2.41, 1.85, 0.19], [11.55, 5.62, 8.13], [5.41, 3.42, 6.25], [2.32, 5.48, 0.03]], "Pb": [[4.28, 2.39, 4.39], [6.95, 3.57, 11.0], [4.82, 7.55, 4.0], [5.87, 11.61, 8.05], [1.73, 5.18, 4.56], [3.32, 2.97, 7.71], [10.06, 6.76, 11.88], [7.68, 4.61, 3.49]], "Te": [[7.55, 2.1, 6.03], [0.42, 0.57, 10.82], [8.39, 8.77, 7.97], [0.39, 4.98, 9.72], [2.17, 7.22, 0.71], [5.88, 5.22, 6.71], [7.83, 9.64, 2.8], [4.29, 10.49, 10.67], [10.3, 7.21, 3.69], [10.59, 3.27, 1.76], [1.52, 10.74, 7.75], [3.22, 7.39, 7.29], [11.8, 2.89, 6.22], [1.28, 0.36, 4.02], [6.83, 1.28, 1.56], [9.71, 0.59, 8.54], [4.01, 10.6, 2.55], [4.43, 4.83, 1.88], [11.45, 10.33, 1.43], [6.3, 7.59, 0.33]]}}, "density": {"method": "The volume that VASP's r²SCAN+rVV10 gave after the learned potential's quench.", "known_error": "It was 4% from the measured density (root mean square) in 45 oxide glasses and dense films.", "g_per_cm3": 5.88}, "thermal_conductivity": {"method": "Calculated by the harmonic theory of Allen and Feldman, in r²SCAN+rVV10 without spin, by our plane-wave PAW DFT code. That relaxed the cell's atoms again at its volume, to 0.003 eV/Å, and found its force constants by perturbation theory, at 500 eV and Γ. They were interpolated to 4×4×4 wavevectors, with the long-ranged forces of the Born charges. A mode's diffusivity sums its couplings to the others by the heat flux, and we gave that sum's delta function a Gaussian's standard deviation of 0.85 meV, which is four spacings of the lower half of the modes. The modes have Bose–Einstein statistics, and the structure is frozen at every temperature. Anharmonicity, the long free paths of sound waves, any electrons' heat and a film's interfaces are left out.", "known_error": "It usually reads low, and it failed its check on films. For about 55 bulk oxide glasses at room temperature, it gave a median 0.8 of the measured value, and 0.65 to 1.1 for eight in ten. About a quarter of those were measured as diffusivities, which we multiplied by our own heat capacities. For 19 oxide and nitride films the median was 0.8 too, but that range was 0.5 to 1.6, and it predicted the changes between one laboratory's films no better than assuming none. In–Zn and In–Ga–Zn oxides read 0.45 to 0.75, and no oxide of Hf or Zr could be checked. Other temperatures are nearly unchecked, and the cold values can be much lower still, as Si₃N₄'s was at 100 K.", "at_300_k_w_per_m_k": 0.446, "along_x_y_and_z_at_300_k_w_per_m_k": [0.479, 0.424, 0.434], "by_temperature_w_per_m_k": {"100 K": 0.277, "150 K": 0.345, "200 K": 0.391, "250 K": 0.423, "300 K": 0.446, "400 K": 0.475, "500 K": 0.491, "600 K": 0.501}}, "dielectric_response": {"method": "Perturbation theory in r²SCAN+rVV10 by our DFT code, on a shifted 2×2×2 mesh, with the ions' part from the harmonic modes at Γ. One soft mode can dominate that part in a cell.", "known_error": "These weren't themselves checked against measurements. In 356 oxide cells both constants were a median 2% above those of a method in VASP, whose static constant erred by about 25% against measured oxides. That one was 1.6 to 1.8 times too high for five of nine films with much La or Zr, and only 0.4 to 0.6 of the four highest measured constants, those of Nb₂O₅, SrTa₂O₆, LaLuO₃ and a bismuth borate.", "electronic_dielectric_constant": 4.15, "static_dielectric_constant": 18.3, "mean_born_charges_e": {"Al": 2.97, "La": 4.34, "O": -2.14, "Pb": 3.0, "Te": 3.71}}, "run_times": ["r²SCAN+rVV10 relaxation, perturbation theory with a field and Allen–Feldman sums in our DFT code (101 atoms): 797 s on 16 vCPUs (AMD EPYC)."]}